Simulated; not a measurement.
{"formula": "C19H14Cl2O3", "space_group": "P2_1", "property": "spin–orbit splittings at the band edges", "method": {"name": "r²SCAN with spin–orbit coupling", "program": "dft", "known_error": "In our tests on 11 semiconductors with no atom heavier than tellurium, r²SCAN's split-off energies were typically 5% under the measured ones (in Carrier and Wei, arXiv:cond-mat/0403409), while its gaps are usually too narrow, and its spin splittings have had only one test against measurement (Sakano et al., arXiv:1205.3005)."}, "notes": ["The bands, and so the gap, were made self-consistent with spin–orbit coupling, with no atom moved.", "Coordinates of k are in the reciprocal axes of the conventional cell.", "The remaining notes are on the crystal's structure and ground state.", "In a crystal of molecules, the gap in r²SCAN+rVV10 was typically 35 to 45% narrower than by G₀W₀ in our tests."], "structure": {"cell": {"a": 8.017, "b": 5.527, "c": 17.986, "beta": 92.46}, "sites": [["C", "2a", 0.0054, -0.004, 0.1736], ["C", "2a", 0.0358, 0.9421, 0.2529], ["C", "2a", 0.1397, 0.6127, 0.8348], ["C", "2a", 0.1387, 0.1573, 0.4472], ["C", "2a", 0.1812, 0.3592, 0.4055], ["C", "2a", 0.1957, 0.1385, 0.5208], ["C", "2a", 0.2157, 0.6382, 0.7613], ["C", "2a", 0.2667, 0.3749, 0.0941], ["C", "2a", 0.2809, 0.5404, 0.4376], ["C", "2a", 0.2946, 0.3213, 0.5538], ["C", "2a", 0.2936, 0.4592, 0.1664], ["C", "2a", 0.3373, 0.5227, 0.5115], ["C", "2a", 0.3492, 0.2916, 0.633], ["C", "2a", 0.353, 0.1718, 0.0708], ["C", "2a", 0.3853, 0.5081, 0.756], ["C", "2a", 0.4047, 0.3416, 0.2152], ["C", "2a", 0.4338, 0.5, 0.6746], ["C", "2a", 0.4621, 0.052, 0.1203], ["C", "2a", 0.4891, 0.1351, 0.1929], ["H", "2a", 0.0903, 0.945, 0.1314], ["H", "2a", 0.0611, 0.0163, 0.4222], ["H", "2a", 0.1349, 0.3777, 0.3483], ["H", "2a", 0.1629, -0.0162, 0.5541], ["H", "2a", 0.1984, 0.6778, 0.8863], ["H", "2a", 0.2309, 0.8273, 0.7444], ["H", "2a", 0.2272, 0.6162, 0.1854], ["H", "2a", 0.3107, 0.6981, 0.405], ["H", "2a", 0.3701, 0.3219, 0.7753], ["H", "2a", 0.4076, 0.6731, 0.6476], ["H", "2a", 0.4148, 0.6658, 0.5355], ["H", "2a", 0.425, 0.4129, 0.271], ["H", "2a", 0.4312, 0.9684, 0.3271], ["H", "2a", 0.4734, 0.3929, 0.8988], ["O", "2a", 0.0955, 0.5299, 0.7096], ["O", "2a", 0.1517, 0.84, 0.2847], ["O", "2a", 0.3299, 0.0981, 0.6646], ["Cl", "2a", 0.121, 0.5184, 0.0361], ["Cl", "2a", 0.327, 0.0651, 0.9807]], "relaxed_in": "r²SCAN+rVV10", "starting_structure": "a measured one from the Crystallography Open Database"}, "values": {"r²SCAN_gap_without_the_coupling_eV": 3.46, "r²SCAN_gap_with_the_coupling_eV": 3.46, "valence_top_at": "Γ", "conduction_bottom_at": "near k = (0.48, 0.48, 0.4)", "valence_spin_splitting_meV": 0, "valence_spin_splitting_coefficient_α_eV_Å": "under 0.05", "conduction_spin_splitting_meV": 0}, "ground_state": {"method": "r²SCAN+rVV10", "program": "dft", "energy_above_hull_meV_per_atom": 235, "magnetic_order": "none"}, "notes_on_the_results": {"notes": ["Without the coupling, neither edge is a threefold level that lies clear of the other bands, so no split-off energy is given.", "Spins at the valence edge: the band's two branches lie within 1 meV of each other. Near Γ they have no splitting that is linear in k, or one with a coefficient under 0.05 eV Å.", "Spins at the conduction edge: the band's two branches lie within 1 meV of each other. The edge lies 0.047 Å⁻¹ from the zone-boundary point k = (0.5, 0.5, −0.5), where time reversal makes them meet, and 1.2 meV lower than the band there. That is more than the splitting, so the edge has been moved by something else, and no linear coefficient describes it."]}, "run_times": {"this_property": ["r²SCAN single point, 2 runs (76 atoms): 18 s (12 k-points) and 57 s (60 k-points) on 16 vCPUs (Intel Xeon).", "r²SCAN single point with band energies, 3 runs (76 atoms, 12 k-points): from 16 s (bands at 17 k-points) to 78 s (bands at 61 k-points) on 16 vCPUs, summing to 2.8 min.", "r²SCAN+SOC single point with band energies (76 atoms, 12 k-points, with a search for the band edges over many further k-points): 5.1 min on 16 vCPUs (Intel Xeon).", "Together these used 2.4 vCPU-hours."]}}